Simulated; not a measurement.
{"formula": "C15H17NO3", "space_group": "P2_1", "property": "relaxed structure and formation energy", "method": {"name": "r²SCAN+rVV10", "program": "dft", "known_error": "On molecular and organic crystals with hydrogen in our tests, none with a Hubbard U, it put 14 formation energies 0.1 eV per atom below their measured enthalpies, and made volumes 5% too small, on average. Its competing phases and elements may have used any of our builds. Put on one zero, their energies agreed within 0.13 meV per atom in nine of ten, but about one magnetic run in fifty ended in another state."}, "notes": ["The hull is built from a list of measured and predicted phases of these elements, in the same method. Most of those were relaxed by a learned potential and then loosely by DFT, which in a few left the potential's cell as it was.", "The formation energy leaves out zero-point energy, which matters with so much hydrogen.", "The cohesive energy is relative to free atoms, and not to free molecules.", "An organic compound can lie far above the hull and still keep, since its bonds change only over high barriers.", "The groups are judged by their atoms' distances, and leave out bonds to metals.", "A label such as C1 counts that element's sites, in the structure's order.", "The formation energy is relative to graphite, H₂ molecules, O₂ molecules and N₂ molecules.", "Our list of phases has no other structure of this formula, so none was compared.", "In a crystal of molecules, the gap in r²SCAN+rVV10 was typically 35 to 45% narrower than by G₀W₀ in our tests."], "values": {"formation_energy_eV_per_atom": -0.126, "energy_above_hull_meV_per_atom": 255, "cohesive_energy_eV_per_atom": 4.81, "band_gap_eV": 4.13, "gap_is_direct": false, "least_direct_gap_eV": 4.19, "density_g_per_cm3": 1.42, "volume_Å3_per_atom": 8.45, "magnetic_order": "none", "covalent_groups_of_non_metals_per_formula_unit": {"C15H17NO3": 1}, "dimensions_of_bonding": 0, "is_polar": true, "nearest_neighbours_Å": {"C–H": 1.08, "C–N": 1.27, "C–C": 1.39, "C–O": 1.4, "O–N": 1.43}, "neighbours": {"C1, C7 and C12": "1 H at 1.09 to 1.10 Å and 3 C at 1.50 to 1.57 Å", "C2, C9 and C15": "2 H at 1.09 to 1.10 Å (109 to 110° apart), 1 O at 1.43 to 1.47 Å and 1 C at 1.51 to 1.53 Å (O–C–C 102 to 104°)", "C3": "1 H at 1.10 Å, 2 O at 1.40 and 1.43 Å and 1 C at 1.51 Å", "C4, C5, C10, C13 and C14": "1 H at 1.08 to 1.09 Å and 2 C at 1.39 to 1.40 Å (C–C–C 119 to 121°)", "C6": "2 H at 1.09 Å (109° apart) and 2 C at 1.53 and 1.54 Å (C–C–C 104°)", "C8": "3 C (2 at 1.40 and 1 at 1.51 Å)", "C11": "1 N at 1.27 Å and 2 C at 1.50 Å", "H1, H2, H3, H4, H5, H6, H7, H8, H9, H10, H11, H12, H13, H14, H15, H16 and H17": "1 C at 1.08 to 1.10 Å", "O1 and O2": "2 C at 1.40 to 1.43 Å (104 to 107° apart)", "O3": "1 N at 1.43 Å and 1 C at 1.47 Å (N–O–C 107°)", "N": "1 C at 1.27 Å and 1 O at 1.43 Å (C–N–O 107°)"}, "lowest_mixture_of_other_formulas": [{"formula": "C", "share_of_atoms": 0.361}, {"formula": "CH4", "space_group": "I-43m", "share_of_atoms": 0.278, "formation_energy_eV_per_atom": -0.258, "structure_is_from": "the Materials Project"}, {"formula": "NH3·H2O", "space_group": "Pbca", "share_of_atoms": 0.194, "formation_energy_eV_per_atom": -0.675}, {"formula": "H2O", "space_group": "R-3", "share_of_atoms": 0.167, "formation_energy_eV_per_atom": -1.067, "structure_is_from": "the Materials Project"}], "energy_above_that_mixture_meV_per_atom": 255}, "structure": {"cell": {"a": 5.496, "b": 8.106, "c": 13.678, "beta": 93.16}, "sites": [["C", "2a", -0.0078, 0, 0.1813], ["C", "2a", 0.0424, 0.0655, 0.7929], ["C", "2a", 0.0141, 0.8421, 0.2396], ["C", "2a", 0.0251, 0.2262, 0.3962], ["C", "2a", 0.0652, 0.2293, 0.4973], ["C", "2a", 0.0817, 0.9828, 0.0767], ["C", "2a", 0.1389, 0.1491, 0.2275], ["C", "2a", 0.1895, 0.1486, 0.337], ["C", "2a", 0.204, 0.6003, 0.2605], ["C", "2a", 0.2706, 0.1534, 0.5412], ["C", "2a", 0.3528, 0.1591, 0.1641], ["C", "2a", 0.3521, 0.0268, 0.0876], ["C", "2a", 0.3939, 0.0713, 0.3815], ["C", "2a", 0.4336, 0.0733, 0.4828], ["C", "2a", 0.4827, 0.1191, 0.01], ["H", "2a", 0.0238, 0.0146, 0.8663], ["H", "2a", -0.0128, 0.0739, 0.0297], ["H", "2a", 0.0294, 0.3648, 0.6839], ["H", "2a", 0.0651, 0.7928, 0.4593], ["H", "2a", 0.0268, 0.2575, 0.2095], ["H", "2a", 0.0471, 0.8601, 0.0464], ["H", "2a", 0.1367, 0.7848, 0.6372], ["H", "2a", 0.1583, -0.0167, 0.7527], ["H", "2a", 0.2011, 0.5305, 0.8206], ["H", "2a", 0.1932, 0.5858, 0.3399], ["H", "2a", 0.3054, 0.1581, 0.6201], ["H", "2a", 0.3534, 0.5267, 0.2346], ["H", "2a", 0.357, 0.1841, 0.9582], ["H", "2a", 0.3903, 0.5456, 0.0301], ["H", "2a", 0.4069, 0.5118, 0.4842], ["H", "2a", 0.4555, 0.9199, 0.1163], ["H", "2a", 0.522, 0.0083, 0.3368], ["O", "2a", 0.1549, 0.2245, 0.8017], ["O", "2a", 0.2453, 0.7692, 0.2368], ["O", "2a", 0.3738, 0.7436, 0.9336], ["N", "2a", 0.4996, 0.2781, 0.1523]], "relaxed_in": "r²SCAN+rVV10", "before_relaxation": {"source": "a measured one from the Crystallography Open Database", "space_group": "P2_1", "cell": {"a": 5.713, "b": 8.332, "c": 13.918, "beta": 93.99}, "sites": [["C", "2a", 0.0064, 0, 0.1808], ["C", "2a", 0.018, 0.0785, 0.7917], ["C", "2a", 0.0292, 0.8475, 0.2379], ["C", "2a", 0.0346, 0.2227, 0.3915], ["C", "2a", 0.0765, 0.2288, 0.4908], ["C", "2a", 0.0942, 0.985, 0.0787], ["C", "2a", 0.1429, 0.1473, 0.2264], ["C", "2a", 0.1938, 0.1493, 0.3347], ["C", "2a", 0.2204, 0.6121, 0.2533], ["C", "2a", 0.2725, 0.1607, 0.5337], ["C", "2a", 0.3516, 0.1592, 0.1656], ["C", "2a", 0.3529, 0.0312, 0.0909], ["C", "2a", 0.391, 0.0784, 0.3798], ["C", "2a", 0.4306, 0.0845, 0.4793], ["C", "2a", 0.4774, 0.1229, 0.016], ["H", "2a", 0.0086, 0.0255, 0.8534], ["H", "2a", 0.0087, 0.0572, 0.0342], ["H", "2a", 0.0093, 0.3685, 0.6958], ["H", "2a", 0.0302, 0.7798, 0.472], ["H", "2a", 0.0455, 0.2418, 0.2107], ["H", "2a", 0.0756, 0.8761, 0.0549], ["H", "2a", 0.1015, 0.7683, 0.6373], ["H", "2a", 0.1051, 0.0105, 0.7503], ["H", "2a", 0.1604, 0.5284, 0.8262], ["H", "2a", 0.2292, 0.5868, 0.3214], ["H", "2a", 0.3001, 0.1656, 0.6003], ["H", "2a", 0.3377, 0.5497, 0.2226], ["H", "2a", 0.3657, 0.1737, 0.9699], ["H", "2a", 0.4219, 0.5524, 0.0183], ["H", "2a", 0.436, 0.5371, 0.491], ["H", "2a", 0.4479, 0.9397, 0.1147], ["H", "2a", 0.4979, 0.0263, 0.3431], ["O", "2a", 0.1278, 0.231, 0.804], ["O", "2a", 0.2549, 0.7794, 0.2386], ["O", "2a", 0.3852, 0.7422, 0.9287], ["N", "2a", 0.4888, 0.2762, 0.1557]]}}, "measured": ["Measured at an unlisted temperature: a = 5.713 Å, b = 8.332 Å, c = 13.918 Å and β = 93.99° (Bonne et al., Organic letters, 2008; COD 1504979). The relaxed volume is 7.9% smaller. In the measured cell, the relaxed fractional coordinates put every atom but H within 0.17 Å of its measured place, and every H within 0.36 Å. A measured place of H is often rough, above all where it was found with X-rays, which hardly see H and put it too near the atom that it is bonded to."], "notes_on_the_results": {"notes": ["DFT reaches this structure both by itself and after a learned potential has taken the relaxation's first steps. No distortion of lower symmetry was looked for, except any that an order of spins or orbitals brings, so the crystal may be unstable against one.", "Its volume ends 8% smaller than in the measured structure from which it began. The calculation leaves out thermal and zero-point expansion.", "The strongest bonds, judged by their lengths, form separate C₁₅H₁₇O₃N groups, and the shortest contact between those is H–H at 2.08 Å. Between atoms other than H it is C–O at 3.12 Å.", "No moments survive from a start with parallel spins.", "The band gap is indirect, from Γ to the zone-boundary point k = (0.5, 0, −0.5). The least direct gap lies at the zone-boundary point k = (0.5, 0, −0.5). Here k is in the reciprocal axes of the conventional cell."]}, "run_times": {"relaxation_and_ground_state": ["The learned potential PET-MAD, first guess at the structure, which DFT may not use (72 atoms): 65 s on 4 vCPUs (AMD EPYC).", "r²SCAN+rVV10 single point, 2 runs (72 atoms, 16 k-points, spin-polarised): 32 to 40 s each on 16 vCPUs (Intel Xeon).", "r²SCAN+rVV10 relaxation, 4 runs (72 atoms): from 7 s (12 k-points, 3 steps) to 41 s (16 k-points, 13 steps) on 16 vCPUs, summing to 1.7 min.", "r²SCAN+rVV10 single point with band energies, 3 runs (72 atoms, 20 k-points): from 9 s (bands at 14 k-points) to 27 s (bands at 90 k-points) on 16 vCPUs (AMD EPYC), summing to 49 s.", "Together these used 63 vCPU-minutes."]}}